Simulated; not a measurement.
{"formula": "ScNiSn3", "space_group": "Cmmm", "property": "plasma frequency and Fermi velocity", "method": {"name": "r²SCAN", "program": "The DFT code and BoltzTraP2 26.3.1", "known_error": "In our tests on 28 metals, its plasma frequencies missed the measured ones by 13% in the median and were mostly too high, most of all in the magnets Fe and FeSn, at 1.7 and 2.6 times the measured."}, "notes": ["BoltzTraP2 interpolated the bands from 1076 irreducible k-points. The sums over the Fermi surface are at 300 K, without spin–orbit coupling. The plasma frequency is Drude's, unscreened. All electrons are taken to have one mean free path λ, which isn't calculated. Correlations that make electrons heavier are left out.", "The remaining notes are on the crystal's structure and ground state.", "r²SCAN puts grey tin, the reference for Sn, about 0.1 eV per atom too far below white tin, the metal (against the real difference in Mehl et al., arXiv:2010.07168). So a metal's formation energy can be about 0.1 eV too high for each Sn atom, as our fit to measured intermetallics also finds, with a wide scatter. That changes its energy above the hull only where elemental Sn is a competing phase."], "structure": {"cell": {"a": 4.405, "b": 23.422, "c": 4.303}, "sites": [["Sc", "4i", 0, 0.1668, 0], ["Ni", "4j", 0, 0.3873, 0.5], ["Sn", "4i", 0, 0.4391, 0], ["Sn", "4j", 0, 0.0618, 0.5], ["Sn", "4j", 0, 0.2856, 0.5]], "relaxed_in": "r²SCAN", "starting_structure": "a guess, made by putting other elements into another crystal's structure, and relaxing or resizing it with learned potentials"}, "values": {"plasma_frequency_eV": 3.52, "rms_fermi_velocity_1e5_m_per_s": 5.76, "resistivity_times_mean_free_path_1e-16_ohm_m2": 24.8, "lowest_plasma_frequency_eV": 1.83, "highest_plasma_frequency_eV": 4.13, "resistivity_times_mean_free_path_along_best_axis_1e-16_ohm_m2": 17.9, "resistivity_times_mean_free_path_along_worst_axis_1e-16_ohm_m2": 83.8}, "ground_state": {"method": "r²SCAN", "program": "dft", "energy_above_hull_meV_per_atom": 115, "magnetic_order": "none"}, "notes_on_the_results": {"notes": ["The plasma frequency is 4.13 eV along c, 4.08 along a and 1.83 along b, with a root mean square of 3.52. On their own k-mesh, these sums have 0.32 states per eV and atom at the Fermi level.", "The resistivity times λ is 17.9 × 10⁻¹⁶ Ω m² along c, 18.8 along a and 83.8 along b, with a harmonic mean of 24.8."]}, "run_times": {"this_property": ["r²SCAN single point with band energies, 7 runs (10 atoms, 243 k-points): from 14 s (bands at 75 k-points) to 48 s (bands at 320 k-points) on 16 vCPUs, summing to 2.9 min.", "BoltzTraP2, band interpolation and Boltzmann transport, 4 runs (10 atoms, 5 bands): from 3 s (75 irreducible k-points) to 7 s (1,076 irreducible k-points) on 4 vCPUs (AMD EPYC), summing to 18 s.", "Together these used 47 vCPU-minutes."]}}